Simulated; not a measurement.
{"formula": "Rb5GaAs2", "space_group": "R-3m", "property": "orbital make-up of the electronic states", "method": {"name": "r²SCAN+rVV10, with Löwdin's projections of the states", "program": "our DFT code", "known_error": "In our tests on 61 crystals, our DFT code and VASP agreed within 0.05 eV on a centre and 1 point on a share nine times in ten, but another choice of orbitals often changes a share by 10 to 60% of itself, and typically moves a centre by 0.1 eV, or by 0.3 for an early metal's d and 0.7 for a metal's p."}, "notes": ["Our DFT code projects the states on free atoms' orbitals, made orthogonal by Löwdin's method, and our own script averages over energy, so counts and shares are approximate.", "A shell's centre is the mean energy of the middle 80% of its filled states, over all its element's atoms, and its marks are the means around their 10% and 90% points. Its count includes its share of the bonds, so a formally empty shell has one too.", "Energies are from the Fermi level, and states are counted down to −17 eV. A shell may have gaps between its marks, so its centre is a mean and needn't be a level. Weight in a distant band can pull a mark far out, and the centre too.", "Densities of states are of both spins, and are converged to about 5%, except beside narrow peaks and in dips. Those at the Fermi level are averaged over about 0.1 eV, so beside a steep edge they take in its tail.", "The empty d shell of Rb isn't projected on, though those of Ca, Sr and Ba are. So the other atoms' figures take in part of that weight, and can read up to about a fifth higher than they would beside one of those three.", "These states are calculated without spin–orbit coupling, which would split Rb 4p."], "caution": "Some of these results are doubtful; see the notes after them.", "values": {"filled_shells": {"Rb 4p": {"electrons_per_atom": 6.0, "centre_eV": -13.52, "lower_mark_eV": -13.8, "upper_mark_eV": -13.3}, "Ga 4s": {"electrons_per_atom": 1.2, "centre_eV": -7.79, "lower_mark_eV": -11.8, "upper_mark_eV": -6.2}, "Ga 4p": {"electrons_per_atom": 2.1, "centre_eV": null, "lower_mark_eV": null, "upper_mark_eV": -2.7}, "As 4s": {"electrons_per_atom": 1.7, "centre_eV": -10.87, "lower_mark_eV": -12.0, "upper_mark_eV": -6.2}, "As 4p": {"electrons_per_atom": 4.2, "centre_eV": -2.69, "lower_mark_eV": -4.9, "upper_mark_eV": -1.9}}, "states_at_the_fermi_level_per_eV_per_atom": 0.34, "mean_states_per_eV_per_atom_in_ranges_from_the_fermi_level": {"−1.5 to 0 eV": 0.17, "−0.3 to 0 eV": 0.29, "0 to 0.3 eV": 0.36, "0 to 1.5 eV": 0.85}, "shares_at_the_fermi_level_percent": {"Ga 4p": 7, "As 4p": 5, "As 4s": 3, "Ga 4s": 1, "the rest": 84}, "states_at_the_fermi_level_per_eV_per_atom_of_its_element": {"Ga 4s": 0.031, "Ga 4p": 0.19, "As 4s": 0.041, "As 4p": 0.072}}, "structure": {"cell": {"a": 5.845, "c": 46.337}, "sites": [["Rb", "3a", 0, 0, 0], ["Rb", "6c", 0, 0, 0.1369], ["Rb", "6c", 0, 0, 0.2508], ["Ga", "3b", 0, 0, 0.5], ["As", "6c", 0, 0, 0.4511]], "relaxed_in": "r²SCAN+rVV10", "starting_structure": "a calculated one from the Alexandria database"}, "ground_state": {"method": "r²SCAN+rVV10", "program": "our DFT code", "energy_above_hull_meV_per_atom": 133, "magnetic_order": "none"}, "notes_on_the_results": {"notes": ["Part of Ga 4p lies far down, among the s bands, which pull its lower mark down to −11.5 eV, and can pull its centre too, which comes out at −4.59 eV, so neither is given as a value.", "Within 1.5 eV of the Fermi level the density of states, per eV and atom and averaged over about 0.1 eV, is highest (1.58) at +0.70 eV. It stays above half of that from +0.53 to +1.28 eV. Within 1.5 eV of the Fermi level it is lowest (0.016) at the lower end of that range.", "The rest of the states lies in shells that aren't named, such as most elements' outer s, or in no orbital, as between the atoms. At the Fermi level it is so large that the named shells are a poor description. Most metals' empty p shells aren't projected on, so their neighbours' counts and shares take in part of that weight."]}, "run_times": {"this_property": ["Our DFT code, r²SCAN+rVV10 single point with density of states (8 atoms, 7×7×7 k-mesh, 13×13×13 k-mesh for the density of states): 47 s on 16 vCPUs (Intel Xeon)."]}}